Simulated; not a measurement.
{"formula": "C10H4Br4N2", "space_group": "P-1", "property": "band gap", "method": {"name": "HSE06, without phonons or spin–orbit coupling, but for the values that name the coupling", "program": "dft", "known_error": "In our tests on crystals of molecules or rare-gas atoms, HSE06's gap was 2 to 4.6 eV narrower than our G₀W₀'s and 3.8 narrower than one measured band gap, though 0.3 above one edge of absorption."}, "notes": ["HSE06's band edges were sought on its k-mesh, at points where the ground state's bands lie at or near their edges, and where its own levels pointed to a narrower gap. So a place that symmetry doesn't fix is usually taken from those bands, and is only rough.", "Coordinates of k are in the reciprocal axes of the conventional cell."], "structure": {"cell": {"a": 7.388, "b": 7.887, "c": 10.969, "alpha": 96.4, "beta": 105.55, "gamma": 95.65}, "sites": [["C", "2i", 0.0032, 0.2118, 0.2624], ["C", "2i", 0.0268, 0.6343, 0.7867], ["C", "2i", 0.1298, 0.4683, 0.199], ["C", "2i", 0.1524, 0.9025, 0.7156], ["C", "2i", 0.1875, 0.1695, 0.2953], ["C", "2i", 0.188, 0.8937, 0.596], ["C", "2i", 0.2727, 0.028, 0.8098], ["C", "2i", 0.332, 0.2817, 0.2783], ["C", "2i", 0.4118, 0.1363, 0.7826], ["C", "2i", 0.4302, 0.1129, 0.6595], ["H", "2i", 0.2171, 0.0535, 0.3372], ["H", "2i", 0.4774, 0.2542, 0.3039], ["H", "2i", 0.4622, 0.8066, 0.3665], ["H", "2i", 0.5046, 0.2347, 0.855], ["N", "2i", 0.3032, 0.4285, 0.2303], ["N", "2i", 0.3207, 0.9913, 0.5674], ["Br", "2i", 0.0358, 0.7233, 0.4611], ["Br", "2i", 0.0978, 0.6786, 0.1321], ["Br", "2i", 0.2503, 0.0501, 0.978], ["Br", "2i", 0.2719, 0.5682, 0.8254]], "relaxed_in": "r²SCAN+rVV10", "starting_structure": "a measured one from the Crystallography Open Database"}, "values": {"band_gap_eV": 4.52, "gap_type": "indirect", "valence_top_at": "zone-boundary point k = (−0.5, 0.5, 0.5)", "conduction_bottom_at": "near k = (0.1, −0.11, 0.34)", "least_direct_gap_eV": 4.64, "least_direct_gap_at": "near k = (0.42, −0.33, 0.31)", "band_gap_with_spin_orbit_eV": 4.5}, "ground_state": {"method": "r²SCAN+rVV10", "program": "dft", "energy_above_hull_meV_per_atom": 313, "band_gap_eV": 3.71, "magnetic_order": "none"}, "notes_on_the_results": {"notes": ["The gap with spin–orbit coupling is HSE06's, less the 0.02 eV that the coupling takes from the gap in r²SCAN on this structure."]}, "run_times": {"this_property": ["HSE06 single point with band energies (40 atoms, 12 k-points, bands at 9 k-points): 26 s on 32 vCPUs (AMD EPYC).", "r²SCAN single point, 2 runs (40 atoms): 7 s (18 k-points) and 13 s (72 k-points) on 16 vCPUs (AMD EPYC).", "r²SCAN single point with band energies, 2 runs (40 atoms, 18 k-points): 14 s (bands at 44 k-points) and 17 s (bands at 82 k-points) on 16 vCPUs (AMD EPYC).", "r²SCAN+SOC single point with band energies (40 atoms, 18 k-points, with a search for the band edges over many further k-points): 23 s on 16 vCPUs (AMD EPYC).", "Together these used 34 vCPU-minutes.", "Of these, the runs added for a study of the band edges with spin–orbit coupling (methods run: r²SCAN, r²SCAN+SOC) used 20 vCPU-minutes.", "A calculation may also rest on runs that weren't added for it."]}}